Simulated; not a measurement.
{"formula": "CaPtAs", "space_group": "I4_1md", "property": "orbital make-up of the electronic states", "method": {"name": "r²SCAN, with Löwdin's projections of the states", "program": "our DFT code", "known_error": "In our tests on 61 crystals, our DFT code and VASP agreed within 0.05 eV on a centre and 1 point on a share nine times in ten, but another choice of orbitals often changes a share by 10 to 60% of itself, and typically moves a centre by 0.1 eV, or by 0.3 for an early metal's d and 0.7 for a metal's p."}, "notes": ["Our DFT code projects the states on free atoms' orbitals, made orthogonal by Löwdin's method, and our own script averages over energy, so counts and shares are approximate.", "A shell's centre is the mean energy of the middle 80% of its filled states, over all its element's atoms, and its marks are the means around their 10% and 90% points. Its count includes its share of the bonds, so a formally empty shell has one too.", "Energies are from the Fermi level, and states are counted down to −12 eV, or −17 for As 4s and As 4p. A shell may have gaps between its marks, so its centre is a mean and needn't be a level. Weight in a distant band can pull a mark far out, and the centre too.", "Densities of states are of both spins, and are converged to about 5%, except beside narrow peaks and in dips. Those at the Fermi level are averaged over about 0.1 eV, so beside a steep edge they take in its tail.", "The rest of the states lies in shells that aren't named, such as most elements' outer s, or in no orbital, as between the atoms. Most metals' empty p shells aren't projected on, so their neighbours' counts and shares take in part of that weight.", "The empty d shell of Ca is projected on for the shares, and not for the counts.", "The d shell of Ca is wide enough to take in part of the neighbours' states, so its weight at the Fermi level can be too high.", "These states are calculated without spin–orbit coupling, which would split Pt 5d.", "The remaining notes are on the crystal's structure and ground state.", "A crystal with this formula and space group has been made, but this one began from another, predicted structure, and needn't have the same arrangement of atoms."], "structure": {"cell": {"a": 4.138, "c": 14.906}, "sites": [["Ca", "4a", 0, 0, 0], ["Pt", "4a", 0, 0, 0.4174], ["As", "4a", 0, 0, 0.5805]], "relaxed_in": "r²SCAN", "starting_structure": "a calculated one from the Alexandria database"}, "values": {"filled_shells": {"Pt 5d": {"electrons_per_atom": 9.2, "centre_eV": -3.44, "lower_mark_eV": -5.3, "upper_mark_eV": -1.6}, "As 4s": {"electrons_per_atom": 1.7, "centre_eV": -11.59, "lower_mark_eV": -12.2, "upper_mark_eV": -6.1}, "As 4p": {"electrons_per_atom": 4.1, "centre_eV": -3.54, "lower_mark_eV": -6.0, "upper_mark_eV": -0.6}}, "states_at_the_fermi_level_per_eV_per_atom": 0.3, "mean_states_per_eV_per_atom_in_ranges_from_the_fermi_level": {"−1.5 to 0 eV": 0.52, "−0.3 to 0 eV": 0.34, "0 to 0.3 eV": 0.28, "0 to 1.5 eV": 0.32}, "shares_at_the_fermi_level_percent": {"As 4p": 42, "Pt 5d": 30, "Ca 3d": 17, "As 4s": 2, "the rest": 9}, "states_at_the_fermi_level_per_eV_per_atom_of_its_element": {"Ca 3d": 0.15, "Pt 5d": 0.27, "As 4s": 0.021, "As 4p": 0.37}}, "ground_state": {"method": "r²SCAN", "program": "our DFT code", "energy_above_hull_meV_per_atom": 0, "magnetic_order": "none"}, "notes_on_the_results": {"notes": ["Within 1.5 eV of the Fermi level the density of states, per eV and atom and averaged over about 0.1 eV, is highest (0.65) at −0.75 eV. Within 1.5 eV of the Fermi level it is lowest (0.27) at +0.30 eV."]}, "run_times": {"this_property": ["Our DFT code, r²SCAN single point with density of states, 2 runs (6 atoms, 9×9×9 k-mesh, 17×17×17 k-mesh for the density of states): 28 to 33 s each on 16 vCPUs (AMD EPYC).", "Of these, the runs added for the analysis of the shells (methods run: r²SCAN) used 7.5 vCPU-minutes.", "Of these, the runs added for the analysis of the Fermi level (methods run: r²SCAN) used 8.8 vCPU-minutes.", "A calculation may also rest on runs that weren't added for it."]}}